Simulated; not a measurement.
{"formula": "Sc2Fe3Al", "space_group": "R-3m", "property": "plasma frequency and Fermi velocity", "method": {"name": "r²SCAN", "program": "The DFT code and BoltzTraP2 26.3.1", "known_error": "In our tests on 28 metals, its plasma frequencies missed the measured ones by 13% in the median and were mostly too high, most of all in the magnets Fe and FeSn, at 1.7 and 2.6 times the measured."}, "notes": ["BoltzTraP2 interpolated the bands from 132 irreducible k-points. The sums over the Fermi surface are at 300 K, without spin–orbit coupling. The plasma frequency is Drude's, unscreened. All electrons are taken to have one mean free path λ, which isn't calculated. Correlations that make electrons heavier are left out.", "These are the figures of the magnetic order that is given, and can change much with that order.", "The remaining notes are on the crystal's structure and ground state.", "r²SCAN puts the magnetic metals Cr, Fe and Co too low in energy beside many of their compounds, so one that has been made can seem unstable, most of all where that element is among its competing phases.", "r²SCAN can give a metal moments that are too large, or that the real one lacks, and can choose the wrong order."], "values": {"plasma_frequency_eV": 2.35, "rms_fermi_velocity_1e5_m_per_s": 2.26, "resistivity_times_mean_free_path_1e-16_ohm_m2": 21.0, "lowest_plasma_frequency_eV": 2.2, "highest_plasma_frequency_eV": 2.63, "resistivity_times_mean_free_path_along_best_axis_1e-16_ohm_m2": 17.6, "resistivity_times_mean_free_path_along_worst_axis_1e-16_ohm_m2": 23.2}, "structure": {"cell": {"a": 5.064, "c": 12.423}, "sites": [["Sc", "6c", 0, 0, 0.3783], ["Fe", "9d", 0.5, 0, 0.5], ["Al", "3a", 0, 0, 0]], "relaxed_in": "r²SCAN", "starting_structure": "a guess, made by putting other elements into a known structure and scaling its cell"}, "ground_state": {"method": "r²SCAN", "program": "dft", "energy_above_hull_meV_per_atom": 14, "magnetic_order": "antiferromagnetic"}, "notes_on_the_results": {"notes": ["The plasma frequency is 2.20 eV in the ab plane and 2.63 along c, with a root mean square of 2.35. On their own k-mesh, these sums have 0.64 states per eV and atom at the Fermi level.", "The resistivity times λ is 23.2 × 10⁻¹⁶ Ω m² in the ab plane and 17.6 along c, with a harmonic mean of 21.0."]}, "run_times": {"this_property": ["r²SCAN single point with band energies, 3 runs (12 atoms, 500 k-points, spin-polarised): from 11 s (bands at 132 k-points) to 67 s (bands at 320 k-points) on 16 vCPUs, summing to 97 s.", "BoltzTraP2, band interpolation and Boltzmann transport, 2 runs (12 atoms, 18 bands): 8 s (58 irreducible k-points) and 8 s (132 irreducible k-points) on 4 vCPUs (AMD EPYC).", "Together these used 27 vCPU-minutes."]}}